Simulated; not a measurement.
{"formula": "BaCaPb", "space_group": "Pnma", "property": "infrared spectrum", "method": {"name": "r²SCAN, from the harmonic vibrations at Γ and the Born charges", "program": "dft", "known_error": "In our tests of r²SCAN on 200 measured infrared and Raman lines of 41 crystals, half of the frequencies were within 1.6% and nine in ten within 7%, soft ones worst, but no intensity was compared with a measurement."}, "notes": ["By symmetry, the optical modes are 6Ag + 3B1g + 6B2g + 3B3g, seen in Raman spectra alone; 5B1u + 2B2u + 5B3u, seen in infrared spectra alone; and 3Au, seen in neither.", "The lines are at their harmonic, transverse frequencies. Stability away from Γ wasn't calculated. Intensities are areas, averaged over directions and for a mole of the formula as it's written. A relative one has the largest as 100, and is null where symmetry forbids the line. Brackets give the direction of the field that is absorbed. Only the main shares of the kinetic energy are given.", "The remaining notes are on the crystal's structure and ground state.", "The ground state's two gaps alone don't show whether spin–orbit coupling has inverted the bands.", "Without spin–orbit coupling, the gap in r²SCAN of a compound of Pb, Bi or Po can be far wider than the real one, as it is in PbTe and Bi₂Te₃.", "With spin–orbit coupling a gap in r²SCAN is usually too narrow, unless the bands are inverted, so it needn't be nearer the real one than the gap without."], "caution": "Some of these results are doubtful; see the notes after them.", "structure": {"cell": {"a": 8.955, "b": 5.354, "c": 9.745}, "sites": [["Ba", "4c", 0.0208, 0.25, 0.1816], ["Ca", "4c", 0.144, 0.25, 0.5724], ["Pb", "4c", 0.2758, 0.25, 0.8927]], "relaxed_in": "r²SCAN", "starting_structure": "a calculated one from the Materials Project"}, "values": {"infrared_active_lines": 12, "strongest_line_cm-1": 65, "its_intensity_km_per_mol": 114, "total_intensity_km_per_mol": 525, "highest_polar_longitudinal_frequency_cm-1": 165, "lines": [{"frequency_cm-1": 45, "symmetry": "Ag", "relative_intensity": null, "raman_active": true, "kinetic_energy": "Pb 73%, Ba 24%"}, {"frequency_cm-1": 51, "symmetry": "B3u (∥ a)", "relative_intensity": 5, "raman_active": false, "kinetic_energy": "Ba 82%"}, {"frequency_cm-1": 51, "symmetry": "Au", "relative_intensity": null, "raman_active": false, "kinetic_energy": "Pb 94%"}, {"frequency_cm-1": 53, "symmetry": "B1u (∥ c)", "relative_intensity": 1, "raman_active": false, "kinetic_energy": "Pb 77%"}, {"frequency_cm-1": 55, "symmetry": "Au", "relative_intensity": null, "raman_active": false, "kinetic_energy": "Ba 100%"}, {"frequency_cm-1": 56, "symmetry": "B3g", "relative_intensity": null, "raman_active": true, "kinetic_energy": "Pb 96%"}, {"frequency_cm-1": 56, "symmetry": "Ag", "relative_intensity": null, "raman_active": true, "kinetic_energy": "Ba 72%, Pb 27%"}, {"frequency_cm-1": 57, "symmetry": "B1g", "relative_intensity": null, "raman_active": true, "kinetic_energy": "Pb 97%"}, {"frequency_cm-1": 61, "symmetry": "B2g", "relative_intensity": null, "raman_active": true, "kinetic_energy": "Ba 56%, Pb 41%"}, {"frequency_cm-1": 61, "symmetry": "B1g", "relative_intensity": null, "raman_active": true, "kinetic_energy": "Ba 96%"}, {"frequency_cm-1": 64, "symmetry": "Ag", "relative_intensity": null, "raman_active": true, "kinetic_energy": "Pb 80%, Ba 18%"}, {"frequency_cm-1": 64, "symmetry": "B3g", "relative_intensity": null, "raman_active": true, "kinetic_energy": "Ba 100%"}, {"frequency_cm-1": 65, "symmetry": "B2u (∥ b)", "relative_intensity": 100, "raman_active": false, "kinetic_energy": "Ba 61%, Pb 38%"}, {"frequency_cm-1": 67, "symmetry": "B1u (∥ c)", "relative_intensity": 68, "raman_active": false, "kinetic_energy": "Ba 59%, Pb 39%"}, {"frequency_cm-1": 68, "symmetry": "B3u (∥ a)", "relative_intensity": 58, "raman_active": false, "kinetic_energy": "Pb 53%, Ba 47%"}, {"frequency_cm-1": 70, "symmetry": "B2g", "relative_intensity": null, "raman_active": true, "kinetic_energy": "Pb 63%, Ba 35%"}, {"frequency_cm-1": 70, "symmetry": "B2g", "relative_intensity": null, "raman_active": true, "kinetic_energy": "Pb 68%, Ba 29%"}, {"frequency_cm-1": 72, "symmetry": "Ag", "relative_intensity": null, "raman_active": true, "kinetic_energy": "Ba 78%"}, {"frequency_cm-1": 76, "symmetry": "B3u (∥ a)", "relative_intensity": 26, "raman_active": false, "kinetic_energy": "Pb 70%, Ba 27%"}, {"frequency_cm-1": 83, "symmetry": "B1u (∥ c)", "relative_intensity": 22, "raman_active": false, "kinetic_energy": "Ba 72%, Pb 21%"}, {"frequency_cm-1": 85, "symmetry": "B2g", "relative_intensity": null, "raman_active": true, "kinetic_energy": "Ba 72%, Pb 27%"}, {"frequency_cm-1": 131, "symmetry": "B3u (∥ a)", "relative_intensity": 45, "raman_active": false, "kinetic_energy": "Ca 90%"}, {"frequency_cm-1": 140, "symmetry": "B1u (∥ c)", "relative_intensity": 35, "raman_active": false, "kinetic_energy": "Ca 84%"}, {"frequency_cm-1": 142, "symmetry": "B2g", "relative_intensity": null, "raman_active": true, "kinetic_energy": "Ca 99%"}, {"frequency_cm-1": 147, "symmetry": "Ag", "relative_intensity": null, "raman_active": true, "kinetic_energy": "Ca 91%"}, {"frequency_cm-1": 149, "symmetry": "B2u (∥ b)", "relative_intensity": 64, "raman_active": false, "kinetic_energy": "Ca 89%"}, {"frequency_cm-1": 151, "symmetry": "Au", "relative_intensity": null, "raman_active": false, "kinetic_energy": "Ca 94%"}, {"frequency_cm-1": 153, "symmetry": "Ag", "relative_intensity": null, "raman_active": true, "kinetic_energy": "Ca 94%"}, {"frequency_cm-1": 159, "symmetry": "B3g", "relative_intensity": null, "raman_active": true, "kinetic_energy": "Ca 96%"}, {"frequency_cm-1": 160, "symmetry": "B1u (∥ c)", "relative_intensity": 32, "raman_active": false, "kinetic_energy": "Ca 89%"}, {"frequency_cm-1": 162, "symmetry": "B3u (∥ a)", "relative_intensity": 7, "raman_active": false, "kinetic_energy": "Ca 92%"}, {"frequency_cm-1": 163, "symmetry": "B2g", "relative_intensity": null, "raman_active": true, "kinetic_energy": "Ca 92%"}, {"frequency_cm-1": 167, "symmetry": "B1g", "relative_intensity": null, "raman_active": true, "kinetic_energy": "Ca 93%"}]}, "ground_state": {"method": "r²SCAN", "program": "dft", "energy_above_hull_meV_per_atom": 0, "magnetic_order": "none"}, "notes_on_the_results": {"notes": ["The Born charges, as means over directions and each element's atoms, are 2.40 for Ba, 1.56 for Ca and −3.96 for Pb.", "Spin–orbit coupling may invert the bands, and these values, which leave it out, could then be far off."]}, "run_times": {"this_property": ["r²SCAN DFPT Γ-point phonons, permittivity and Born charges with their ground state (12 atoms, 90 k-points, further k-points of its own for the field's response): 11 min on 4 vCPUs (Intel Xeon Platinum 8375C)."]}}